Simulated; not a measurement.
{"formula": "Pt3Ag7", "space_group": "Amm2", "property": "Bader charges", "method": {"name": "r²SCAN, with Bader's analysis of the density", "program": "our DFT code", "known_error": "In our tests on over 100 crystals, our DFT code's and VASP's mean charges of an element differed by 0.01 e in the median, and by about 0.3 e at most, in perchlorates, where our DFT code's match a calculation with all the electrons."}, "notes": ["Sites are numbered by element in the order of the structure's list, and are given only where an element's atoms differ by 0.05 e or more.", "A Bader charge is not an oxidation state: in a salt it's usually smaller, and in an alloy it also counts how the atoms share the space.", "Our own script averages the atoms' charges, and gives any maximum of the density on a bond between two like atoms of a non-metal or metalloid to those atoms.", "Electrons between the atoms, as in an electride, count as an atom's unless the density has a maximum there.", "The values leave out spin–orbit coupling."], "values": {"mean_charges_e": {"Pt": -0.34, "Ag": 0.15}, "charges_of_unlike_sites_e": {"Pt1": -0.28, "Pt2": -0.38, "Pt3": -0.37, "Ag1": 0.09, "Ag2": 0.2, "Ag3": 0.09, "Ag4": 0.1, "Ag5": 0.26, "Ag6": 0.1, "Ag7": 0.2}, "mean_basin_volumes_Å3": {"Pt": 18.4, "Ag": 15.7}}, "structure": {"cell": {"a": 4.087, "b": 4.084, "c": 19.827}, "sites": [["Pt", "2a", 0, 0, 0], ["Pt", "2a", 0, 0, 0.4026], ["Pt", "2b", 0.5, 0, 0.0979], ["Ag", "2a", 0, 0, 0.1988], ["Ag", "2a", 0, 0, 0.5988], ["Ag", "2a", 0, 0, 0.8021], ["Ag", "2b", 0.5, 0, 0.3018], ["Ag", "2b", 0.5, 0, 0.5004], ["Ag", "2b", 0.5, 0, 0.698], ["Ag", "2b", 0.5, 0, 0.9015]], "relaxed_in": "r²SCAN", "starting_structure": "a calculated one from the Alexandria database"}, "ground_state": {"method": "r²SCAN", "program": "our DFT code", "energy_above_hull_meV_per_atom": 53, "magnetic_order": "none"}, "notes_on_the_results": {"notes": ["The remaining notes are on the crystal's structure and ground state.", "Another structure of this formula, one from Alexandria in space group C2/m, lies 9 meV per atom below the crystal."]}, "run_times": {"this_property": ["Our DFT code, r²SCAN single point with Bader charges (10 atoms, 560 k-points): 50 s on 4 vCPUs (AMD EPYC)."]}}